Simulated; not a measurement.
{"formula": "W2Rh3Ir3", "space_group": "Pm", "property": "Bader charges", "method": {"name": "r²SCAN, with Bader's analysis of the density", "program": "our DFT code", "known_error": "In our tests on over 100 crystals, our DFT code's and VASP's mean charges of an element differed by 0.01 e in the median, and by about 0.3 e at most, in perchlorates, where our DFT code's match a calculation with all the electrons."}, "notes": ["A Bader charge is not an oxidation state: in a salt it's usually smaller, and in an alloy it also counts how the atoms share the space.", "Our own script averages the atoms' charges, and gives any maximum of the density on a bond between two like atoms of a non-metal or metalloid to those atoms.", "Electrons between the atoms, as in an electride, count as an atom's unless the density has a maximum there.", "The values leave out spin–orbit coupling."], "structure": {"cell": {"a": 5.478, "b": 4.371, "c": 5.486, "beta": 119.84}, "sites": [["W", "1a", 0, 0, 0], ["W", "1b", 0.3345, 0.5, 0.6716], ["Rh", "1a", 0.0027, 0, 0.5008], ["Rh", "1a", 0.5006, 0, 0.5011], ["Rh", "1b", 0.8361, 0.5, 0.1717], ["Ir", "1a", 0.5032, 0, 0.0035], ["Ir", "1b", 0.3371, 0.5, 0.1731], ["Ir", "1b", 0.8341, 0.5, 0.6699]], "relaxed_in": "r²SCAN", "starting_structure": "a calculated one from the Open Quantum Materials Database"}, "values": {"mean_charges_e": {"W": 1.24, "Rh": -0.26, "Ir": -0.56}, "mean_basin_volumes_Å3": {"W": 12.5, "Rh": 13.8, "Ir": 15.8}}, "ground_state": {"method": "r²SCAN", "program": "our DFT code", "energy_above_hull_meV_per_atom": 1, "magnetic_order": "none"}, "run_times": {"this_property": ["Our DFT code, r²SCAN single point with Bader charges (8 atoms, 768 k-points): 12 s on 16 vCPUs (AMD EPYC)."]}}